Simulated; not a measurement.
{"formula": "VRu2Ir", "space_group": "Amm2", "property": "band gap", "method": {"name": "HSE06, without phonons or spin–orbit coupling", "program": "dft", "known_error": "In our tests HSE06 closed several narrow gaps, of up to 0.3 eV, and an optical one of 0.75 eV. A zero can also be false where the real crystal has a lower symmetry."}, "notes": ["The remaining notes are on the crystal's structure and ground state.", "r²SCAN can give a metal moments that are too large, or that the real one lacks, and can choose the wrong order."], "values": {"band_gap_eV": 0.0}, "structure": {"cell": {"a": 4.266, "b": 5.415, "c": 9.396}, "sites": [["V", "2a", 0, 0, 0], ["V", "2b", 0.5, 0, 0.3349], ["Ru", "2a", 0, 0, 0.498], ["Ru", "2b", 0.5, 0, 0.8365], ["Ru", "4d", 0, 0.2474, 0.2538], ["Ir", "4e", 0.5, 0.2483, 0.0826]], "relaxed_in": "r²SCAN", "starting_structure": "a calculated one from the Open Quantum Materials Database"}, "ground_state": {"method": "r²SCAN", "program": "dft", "energy_above_hull_meV_per_atom": 28, "band_gap_eV": 0.0, "band_gap_with_spin_orbit_eV": 0.0, "magnetic_order": "ferromagnetic"}, "notes_on_the_results": {"notes": ["Neither spin has a gap at the Fermi level in HSE06.", "The remaining notes are on the crystal's structure and ground state.", "Another structure of this formula, one from OQMD in space group P1, lies 21 meV per atom below the crystal."]}, "run_times": {"this_property": ["HSE06 single point with band energies (8 atoms, 175 k-points, bands at 13 k-points, spin-polarised): 2.4 min on 16 vCPUs (Intel Xeon).", "HSE06 single point (8 atoms, 175 k-points, spin-polarised): 98 s on 16 vCPUs (Intel Xeon).", "Together these used 64 vCPU-minutes."]}}